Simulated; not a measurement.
{"formula": "LaNi2P2", "space_group": "I4/mmm", "property": "plasma frequency and Fermi velocity", "method": {"name": "r²SCAN", "program": "The DFT code and BoltzTraP2 26.3.1", "known_error": "In our tests on 28 metals, its plasma frequencies missed the measured ones by 13% in the median and were mostly too high, most of all in the magnets Fe and FeSn, at 1.7 and 2.6 times the measured."}, "notes": ["BoltzTraP2 interpolated the bands from 556 irreducible k-points. The sums over the Fermi surface are at 300 K, without spin–orbit coupling. The plasma frequency is Drude's, unscreened. All electrons are taken to have one mean free path λ, which isn't calculated. Correlations that make electrons heavier are left out."], "caution": "The crystal's structure or ground state is in some doubt; see the notes after the results.", "values": {"plasma_frequency_eV": 4.48, "rms_fermi_velocity_1e5_m_per_s": 4.49, "resistivity_times_mean_free_path_1e-16_ohm_m2": 11.7, "lowest_plasma_frequency_eV": 4.32, "highest_plasma_frequency_eV": 4.8, "resistivity_times_mean_free_path_along_best_axis_1e-16_ohm_m2": 10.6, "resistivity_times_mean_free_path_along_worst_axis_1e-16_ohm_m2": 12.3}, "structure": {"cell": {"a": 3.902, "c": 10.529}, "sites": [["La", "2a", 0, 0, 0], ["Ni", "4d", 0, 0.5, 0.25], ["P", "4e", 0, 0, 0.3559]], "relaxed_in": "r²SCAN", "starting_structure": "a measured one from the Crystallography Open Database"}, "ground_state": {"method": "r²SCAN", "program": "dft", "energy_above_hull_meV_per_atom": 14, "magnetic_order": "none"}, "notes_on_the_results": {"notes": ["The plasma frequency is 4.32 eV in the ab plane and 4.80 along c, with a root mean square of 4.48.", "The resistivity times λ is 12.3 × 10⁻¹⁶ Ω m² in the ab plane and 10.6 along c, with a harmonic mean of 11.7.", "The remaining notes are on the crystal's structure and ground state.", "Its cell's c ends 9% longer than in the measured structure from which it began, which is beyond the usual error."]}, "run_times": {"this_property": ["r²SCAN single point with band energies, 4 runs (5 atoms, 576 k-points): from 7 s (bands at 89 k-points) to 12 s (bands at 320 k-points) on 4 vCPUs, summing to 42 s.", "r²SCAN single point with band energies (5 atoms, 576 k-points, bands at 556 k-points): 7 s on 16 vCPUs (AMD EPYC).", "BoltzTraP2, band interpolation and Boltzmann transport, 3 runs (5 atoms): from 5 s (4 bands, 89 irreducible k-points) to 12 s (5 bands, 556 irreducible k-points) on 4 vCPUs (AMD EPYC), summing to 23 s.", "Together these used 6.2 vCPU-minutes."]}}